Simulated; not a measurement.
{"formula": "LaN", "space_group": "P6_3mc", "property": "Bader charges", "method": {"name": "r²SCAN, with Bader's analysis of the density", "program": "our DFT code", "known_error": "In our tests on over 100 crystals, our DFT code's and VASP's mean charges of an element differed by 0.01 e in the median, and by about 0.3 e at most, in perchlorates, where our DFT code's match a calculation with all the electrons."}, "notes": ["A Bader charge is not an oxidation state: in a salt it's usually smaller, and in an alloy it also counts how the atoms share the space.", "Our own script averages the atoms' charges, and gives any maximum of the density on a bond between two like atoms of a non-metal or metalloid to those atoms.", "The remaining notes are on the crystal's structure and ground state.", "The gap in r²SCAN is typically 20 to 30% too narrow, by our tests."], "caution": "The crystal's structure or ground state is in some doubt; see the notes after the results.", "structure": {"cell": {"a": 4.157, "c": 5.857}, "sites": [["La", "2b", "1/3", "2/3", 0], ["N", "2b", "1/3", "2/3", 0.4207]], "relaxed_in": "r²SCAN", "starting_structure": "a calculated one from the Alexandria database"}, "values": {"mean_charges_e": {"La": 1.8, "N": -1.8}, "mean_basin_volumes_Å3": {"La": 23.1, "N": 20.7}}, "ground_state": {"method": "r²SCAN", "program": "our DFT code", "energy_above_hull_meV_per_atom": 26, "magnetic_order": "none"}, "notes_on_the_results": {"notes": ["The remaining notes are on the crystal's structure and ground state.", "The crystal lies 26 meV per atom above another structure of this formula, one from our own calculations in space group I4mm.", "Another structure of this formula, a measured one (COD 1537959) in space group Fm-3m, lies 15 meV per atom below the crystal."]}, "run_times": {"this_property": ["Our DFT code, r²SCAN single point with Bader charges (4 atoms, 567 k-points): 6 s on 4 vCPUs (AMD EPYC)."]}}